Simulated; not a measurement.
{"formula": "YTe3", "space_group": "Cmcm", "property": "sound speeds, the Debye temperature, and rough estimates of the thermal conductivity", "method": {"name": "Christoffel's equation for sound, starting from the crystal as relaxed in vdW-DF3-opt2", "program": "VASP 6.6.1", "in_general": "The elastic constants, from strained cells in the ground state's own method, give the speeds and the Debye temperature. Cahill's model gives the conductivity of a glass, and Slack's formula a rough one for the crystal, with no scattering calculated and the anharmonicity guessed from Poisson's ratio. In our test on 51 measured crystals, with r²SCAN's elastic constants, Slack's was typically off by a factor of 2.6, either way. The ground state's own program gives the stresses. Our own scripts fit the elastic constants to them, and apply the published formulas."}, "structure": {"cell": {"a": 4.315, "b": 25.532, "c": 4.323}, "sites": [["Y", "4c", 0, 0.1697, 0.25], ["Te", "4c", 0, 0.2941, 0.25], ["Te", "4c", 0, 0.5719, 0.25], ["Te", "4c", 0, 0.9281, 0.25]], "relaxed_in": "vdW-DF3-opt2", "starting_structure": "a calculated one from the Materials Project"}, "values": {"longitudinal_sound_speed_of_a_polycrystal_in_km/s": null, "shear_sound_speed_of_a_polycrystal_in_km/s": null, "Debye_mean_of_the_sound_speeds_in_km/s": null, "highest_sound_speed_in_any_direction_in_km/s": null, "lowest_sound_speed_in_any_direction_in_km/s": null, "acoustic_impedance_of_a_polycrystal_in_MRayl": null, "Debye_temperature_from_the_elastic_constants_in_K": null, "least_lattice_thermal_conductivity_at_300_K_by_Cahill's_model_in_W/(m_K)": null, "lattice_thermal_conductivity_at_300_K_by_Slack's_formula_in_W/(m_K)": null}, "notes_on_the_results": {"notes": ["Sound, from the elastic constants by VASP's vdW-DF3-opt2: not settled, since a strained cell's calculation failed."]}, "run_times": {"this_calculation": ["The learned potential PET-OMat, finite-difference Hessian to precondition DFT's relaxation, 5 runs (8 atoms): 10 s each on 4 vCPUs (AMD EPYC), summing to 50 s.", "VASP, vdW-DF3-opt2 relaxation in a fixed cell for the elastic constants, 4 runs (8 atoms, 16×16×16 k-mesh): from 1.7 h (4 steps) to 2.4 h (8 steps) on 16 vCPUs (AMD EPYC), summing to 8.4 h.", "VASP, vdW-DF3-opt2 relaxation in a fixed cell for the elastic constants, unfinished (8 atoms, 16×16×16 k-mesh): 6.0 h on 16 vCPUs (AMD EPYC).", "Together these used 231 vCPU-hours."]}}